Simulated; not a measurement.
{"formula": "HoPt4In", "space_group": "F-43m", "property": "optical response and colour of a metal", "method": {"name": "r²SCAN", "program": "our DFT code", "known_error": "In our tests on 21 metals, its reflectance near 633 nm missed the measured one by 4 percentage points in the median, but by 19 to 28 in copper, TiN and AuAl₂, and in an earlier test by 38 in VN."}, "notes": ["The spectrum is that of independent particles, without local fields or spin–orbit coupling. The free electrons' damping isn't calculated, but taken as 0.1 eV. The transitions between bands are smeared by 0.1 eV, and their lifetimes, which would smooth peaks and dips, are left out.", "A reflectance is a flat surface's at normal incidence, and the colour is that of its mirror reflection in daylight. They and ε are means over polarisations. The film is free-standing and has that mean ε, and the sunlight is AM1.5G. The sphere is far smaller than the wavelength, and a value for a range is a mean over photon energy. The dip is the lowest clear local minimum from 390 to 750 nm, and its place is only rough.", "The 4f electrons of Ho are held in the core, so every transition from or to them is missing.", "The lowest plasmon is taken as the first energy at which ε₁ rises through zero with an ε₂ under 2, or under 5 if that zero is sharp. The strongest peak of energy loss can lie far higher. Over 8 eV ε₁ often grazes zero, so the plasmon can be many eV wide, and another zero could have counted. Its energy hasn't been tested against measurement.", "The remaining notes are on the crystal's structure and ground state.", "Ho is calculated as trivalent, with its 4f electrons held in the core, so their moment and levels are left out. Its PAW file is pslibrary's, regenerated with an added f projector that was set by agreement with VASP.", "The ground state's values with spin–orbit coupling are our DFT code's without it, plus the changes that VASP finds in r²SCAN, since our DFT code can't add it with our PAW files that hold 4f electrons in the core."], "structure": {"cell": {"a": 7.57}, "sites": [["Ho", "4a", 0, 0, 0], ["Pt", "16e", 0.6246, 0.6246, 0.6246], ["In", "4c", 0.25, 0.25, 0.25]], "relaxed_in": "r²SCAN", "starting_structure": "a calculated one from the Materials Project"}, "values": {"unscreened_plasma_energy_of_free_electrons_eV": 3.75, "lowest_plasmon_eV": 13.15, "interband_onset_eV": null, "reflectance_percent": {"450 nm": 52, "550 nm": 60, "633 nm": 54, "650 nm": 53}, "permittivity_at_633_nm": {"ε1": 8.3, "ε2": 26}, "dip_in_reflectance": {"wavelength_nm": 700, "reflectance_percent": 52}, "interband_ε2": {"0.5 eV": 94, "0.75 eV": 32, "1 eV": 29, "1.25 eV": 25, "1.5 eV": 32, "2 eV": 27, "3 eV": 15, "5 eV": 7.3}, "colour_CIELAB": {"L*": 81, "a*": -7, "b*": 4, "C*": 8}, "sunlight_absorbed_by_an_opaque_piece_percent": 42, "daylight_through_a_10_nm_film_percent": 15, "absorption_of_a_small_sphere_in_water_um2_per_um3": {"400 to 700 nm": 12, "700 to 1350 nm": 4.6}, "mean_interband_ε2_from_800_to_2500_nm": 37}, "ground_state": {"method": "r²SCAN", "program": "our DFT code", "energy_above_hull_meV_per_atom": 84, "magnetic_order_without_4f_moments": "none"}, "notes_on_the_results": {"notes": ["The mean ε₁ first rises through zero at 0.39 eV, but with an ε₂ of 88 that is too damped to count as a plasmon. The lowest zero that is sharp, or has little loss, is the plasmon at 13.15 eV.", "Up to 8 eV, the mean ε₂ of the transitions between bands has local peaks of 96 at 0.5 eV and 31 at 2.2 eV. It is already over 1 at 0.3 eV, the lowest energy that is looked at, so no onset is given. A clear window, in which it stays under 1 just above the plasmon, is looked for only where the plasmon lies under 5 eV.", "The absorption of a small sphere of it in water has no strong, clear peak between 0.5 and 5 eV, but rises to 72 μm² per μm³ by 5 eV. The sphere's plasmon needs ε₁ near −3.5 and a small ε₂."]}, "run_times": {"this_property": ["Our DFT code, r²SCAN single point with independent-particle optics (6 atoms, 8×8×8 k-mesh, 58 empty bands): 2.3 min on 4 vCPUs (AMD EPYC)."]}}